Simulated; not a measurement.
{"formula": "C13H16AgClN2", "space_group": "P-1", "property": "electric field gradients and quadrupole couplings", "method": {"name": "r²SCAN+rVV10", "program": "dft", "known_error": "In our tests on 74 crystals, 83 quadrupole couplings of various elements lay typically 10% from the measured ones, and within 25% four times in five, though small ones can be far off."}, "notes": ["The gradients are for atoms at rest. Vzz is the tensor's principal value of largest size. A coupling is the size of eQVzz/h, for the isotope's tabulated quadrupole moment Q (Stone, IAEA, INDC(NDS)-0833, 2021). A site's number counts its element's sites in the structure's order.", "Our tests had no ²H, and no ¹⁴N in a molecule. Where water or a CH₃, NH₃ or NH₄ group turns, a measured coupling is an average, and can be far smaller.", "The remaining notes are on the crystal's structure and ground state.", "r²SCAN+rVV10 puts Cu's and Ag's filled d levels too high, so such a compound's gap is typically 0.6 to 1.1 eV too narrow, and can close."], "caution": "Some of these results are doubtful; see the notes after them.", "structure": {"cell": {"a": 7.978, "b": 9.169, "c": 10.015, "alpha": 83.38, "beta": 72.51, "gamma": 67.33}, "sites": [["Ag", "2i", 0.2437, 0.0909, 0.1026], ["C", "2i", 0.0033, 0.2854, 0.1861], ["C", "2i", 0.0099, 0.1301, 0.6479], ["C", "2i", 0.0229, 0.2691, 0.4298], ["C", "2i", 0.0746, 0.8, 0.4585], ["C", "2i", 0.1188, 0.6296, 0.0226], ["C", "2i", 0.2302, 0.5298, 0.6618], ["C", "2i", 0.1885, 0.1236, 0.643], ["C", "2i", 0.1992, 0.2723, 0.4242], ["C", "2i", 0.2701, 0.5022, 0.7868], ["C", "2i", 0.2653, 0.8003, 0.45], ["C", "2i", 0.2808, 0.0408, 0.7549], ["C", "2i", 0.2806, 0.195, 0.5303], ["C", "2i", 0.2941, 0.362, 0.313], ["N", "2i", 0.0626, 0.6592, 0.6802], ["N", "2i", 0.1257, 0.616, 0.8775], ["H", "2i", -0.0283, 0.6846, 0.0831], ["H", "2i", 0.0653, 0.9237, 0.2649], ["H", "2i", 0.1804, 0.5114, 0.0629], ["H", "2i", 0.1828, 0.0069, 0.8428], ["H", "2i", 0.2884, 0.8997, 0.3868], ["H", "2i", 0.1972, 0.4841, 0.3068], ["H", "2i", 0.3022, 0.4693, 0.5631], ["H", "2i", 0.1987, 0.7004, 1.0301], ["H", "2i", 0.2795, 0.8085, 0.5536], ["H", "2i", 0.4024, 0.933, 0.715], ["H", "2i", 0.3778, 0.6921, 0.4], ["H", "2i", 0.3423, 0.3095, 0.209], ["H", "2i", 0.3833, 0.411, 0.8206], ["H", "2i", 0.3359, 0.1141, 0.7947], ["H", "2i", 0.4189, 0.1929, 0.5265], ["H", "2i", 0.4182, 0.3649, 0.336], ["Cl", "2i", 0.4489, 0.8195, 0.0475]], "relaxed_in": "r²SCAN+rVV10", "starting_structure": "a measured one from the Crystallography Open Database"}, "values": {"sites": {"Ag": {"Vzz_1e21_V_per_m2": -24.4, "asymmetry": 0.5}, "C1": {"Vzz_1e21_V_per_m2": -3.96, "asymmetry": 0.27}, "C2": {"Vzz_1e21_V_per_m2": 2.45, "asymmetry": 0.14}, "C3": {"Vzz_1e21_V_per_m2": 2.56, "asymmetry": 0.97}, "C4": {"Vzz_1e21_V_per_m2": 2.83, "asymmetry": 0.36}, "C5": {"Vzz_1e21_V_per_m2": 3.79, "asymmetry": 0.07}, "C6": {"Vzz_1e21_V_per_m2": -2.3, "asymmetry": 0.55}, "C7": {"Vzz_1e21_V_per_m2": 3.21, "asymmetry": 0.27}, "C8": {"Vzz_1e21_V_per_m2": 2.8, "asymmetry": 0.34}, "C9": {"Vzz_1e21_V_per_m2": -2.5, "asymmetry": 0.37}, "C10": {"Vzz_1e21_V_per_m2": 0.74, "asymmetry": 0.72}, "C11": {"Vzz_1e21_V_per_m2": 0.67, "asymmetry": 0.39}, "C12": {"Vzz_1e21_V_per_m2": 2.15, "asymmetry": 0.33}, "C13": {"Vzz_1e21_V_per_m2": 0.93, "asymmetry": 0.44}, "N1": {"Vzz_1e21_V_per_m2": -5.25, "asymmetry": 0.16, "isotope": "14N", "quadrupole_coupling_size_MHz": 2.6, "highest_NQR_line_MHz": 2.05}, "N2": {"Vzz_1e21_V_per_m2": -4.58, "asymmetry": 0.18, "isotope": "14N", "quadrupole_coupling_size_MHz": 2.26, "highest_NQR_line_MHz": 1.8}, "H1": {"Vzz_1e21_V_per_m2": 2.77, "asymmetry": 0.08, "isotope": "2H", "quadrupole_coupling_size_MHz": 0.192, "highest_NQR_line_MHz": 0.147}, "H2": {"Vzz_1e21_V_per_m2": 2.79, "asymmetry": 0.09, "isotope": "2H", "quadrupole_coupling_size_MHz": 0.193, "highest_NQR_line_MHz": 0.149}, "H3": {"Vzz_1e21_V_per_m2": 2.74, "asymmetry": 0.09, "isotope": "2H", "quadrupole_coupling_size_MHz": 0.19, "highest_NQR_line_MHz": 0.146}, "H4": {"Vzz_1e21_V_per_m2": 2.79, "asymmetry": 0.03, "isotope": "2H", "quadrupole_coupling_size_MHz": 0.193, "highest_NQR_line_MHz": 0.146}, "H5": {"Vzz_1e21_V_per_m2": 2.77, "asymmetry": 0.05, "isotope": "2H", "quadrupole_coupling_size_MHz": 0.191, "highest_NQR_line_MHz": 0.146}, "H6": {"Vzz_1e21_V_per_m2": 2.74, "asymmetry": 0.03, "isotope": "2H", "quadrupole_coupling_size_MHz": 0.19, "highest_NQR_line_MHz": 0.144}, "H7": {"Vzz_1e21_V_per_m2": 3.02, "asymmetry": 0.1, "isotope": "2H", "quadrupole_coupling_size_MHz": 0.209, "highest_NQR_line_MHz": 0.162}, "H8": {"Vzz_1e21_V_per_m2": 2.61, "asymmetry": 0.08, "isotope": "2H", "quadrupole_coupling_size_MHz": 0.18, "highest_NQR_line_MHz": 0.139}, "H9": {"Vzz_1e21_V_per_m2": 2.81, "asymmetry": 0.04, "isotope": "2H", "quadrupole_coupling_size_MHz": 0.194, "highest_NQR_line_MHz": 0.148}, "H10": {"Vzz_1e21_V_per_m2": 2.8, "asymmetry": 0.02, "isotope": "2H", "quadrupole_coupling_size_MHz": 0.194, "highest_NQR_line_MHz": 0.146}, "H11": {"Vzz_1e21_V_per_m2": 2.8, "asymmetry": 0.03, "isotope": "2H", "quadrupole_coupling_size_MHz": 0.194, "highest_NQR_line_MHz": 0.147}, "H12": {"Vzz_1e21_V_per_m2": 2.68, "asymmetry": 0.03, "isotope": "2H", "quadrupole_coupling_size_MHz": 0.185, "highest_NQR_line_MHz": 0.14}, "H13": {"Vzz_1e21_V_per_m2": 2.76, "asymmetry": 0.11, "isotope": "2H", "quadrupole_coupling_size_MHz": 0.191, "highest_NQR_line_MHz": 0.148}, "H14": {"Vzz_1e21_V_per_m2": 2.7, "asymmetry": 0.03, "isotope": "2H", "quadrupole_coupling_size_MHz": 0.187, "highest_NQR_line_MHz": 0.141}, "H15": {"Vzz_1e21_V_per_m2": 2.88, "asymmetry": 0.08, "isotope": "2H", "quadrupole_coupling_size_MHz": 0.199, "highest_NQR_line_MHz": 0.153}, "H16": {"Vzz_1e21_V_per_m2": 2.79, "asymmetry": 0.04, "isotope": "2H", "quadrupole_coupling_size_MHz": 0.193, "highest_NQR_line_MHz": 0.146}, "Cl": {"Vzz_1e21_V_per_m2": 7.86, "asymmetry": 0.48, "Vzz_axis": "towards a neighbouring Ag", "isotope": "35Cl", "quadrupole_coupling_size_MHz": 15.5, "highest_NQR_line_MHz": 8.05}}}, "ground_state": {"method": "r²SCAN+rVV10", "program": "dft", "energy_above_hull_meV_per_atom": 175, "magnetic_order": "none"}, "notes_on_the_results": {"notes": ["By Löwdin's projections, Cl's p orbital along the axis of Vzz holds 1.81 electrons, and the two across it 1.93 each on average. These counts move charge from anions to cations, so they compare only between sites with like neighbours, and to about 0.03 electron. In our tests an imbalance of under 0.2 electron followed the gradient poorly.", "Where the asymmetry is near 1, Vzz's sign and axis say little."]}, "run_times": {"this_property": ["r²SCAN+rVV10 single point with electric field gradients (66 atoms, 75 k-points): 22 s on 16 vCPUs (AMD EPYC).", "r²SCAN+rVV10 single point (66 atoms, 75 k-points): 54 s on 16 vCPUs (AMD EPYC).", "Together these used 20 vCPU-minutes."]}}